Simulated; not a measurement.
{"formula": "CsCuZrS3", "space_group": "Cmcm", "property": "the gap and the moments in a hybrid functional", "method": {"name": "a hybrid functional, starting from the crystal as relaxed in r²SCAN", "program": "dft", "settings": {"hybrid": "r2SCANh"}, "run_in": "r²SCANh", "as_run": ["The DFT code calculated the crystal as relaxed in r²SCAN, with no atom moved, in r²SCANh, which has 10% exact exchange at every range, with the rest of exchange and correlation from r²SCAN."], "in_general": "Bands and any moments are made self-consistent in the hybrid from the ground state's magnetic order, with atoms held and without spin–orbit coupling. The less a crystal screens, the more exact exchange it needs. In our tests against 125 nonmagnetic solids' measured gaps, HSE06 was mostly nearer where PBE0 gave under 5 eV, which averaged 0.5 too wide. PBE0 was nearer above. Beyond 6.5 eV both fell short. The DFT code gives the levels and the moments, and our own scripts find the band edges among them."}, "notes": ["The DFT code calculated the crystal as relaxed in r²SCAN, with no atom moved, in r²SCANh, which has 10% exact exchange at every range, with the rest of exchange and correlation from r²SCAN."], "values": {"band_gap_by_r²SCANh_in_eV": 1.46}, "structure": {"cell": {"a": 3.786, "b": 15.514, "c": 9.86}, "sites": [["Cs", "4c", 0, 0.258, 0.25], ["Cu", "4c", 0, 0.5338, 0.25], ["Zr", "4a", 0, 0, 0], ["S", "4c", 0, 0.9459, 0.25], ["S", "8f", 0, 0.3901, 0.5521]], "relaxed_in": "r²SCAN", "starting_structure": "a calculated one from the Alexandria database"}, "notes_on_the_results": {"notes": ["Band gap (r²SCANh): 1.46 eV, direct, at Γ. r²SCAN's own gap is 0.87 eV, and direct."]}, "run_times": {"this_calculation": ["r²SCANh single point (12 atoms, 81 k-points): 27 s on 16 vCPUs (AMD EPYC).", "r²SCANh single point with band energies (12 atoms, 81 k-points, bands at 5 k-points): 53 s on 16 vCPUs (Intel Xeon).", "Together these used 21 vCPU-minutes."]}}